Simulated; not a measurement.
{"defect": "Ge in place of Si", "place": "0.7 Å into the amorphous SiO₂ from interface 2, the first interface of SiO₂ with HfO₂", "stack": "HfO₂/SiO₂ on Si(001)", "series": ["Ge on the Si site of amorphous SiO₂ in a stack of HfO₂/SiO₂ on Si(001), by its depth at interface 2, the first interface of SiO₂ with HfO₂"], "model": "The clean cell has 289 atoms and is 10.9 × 10.9 Å in the plane. It repeats 16 Å of Si, 6 Å of amorphous SiO₂, 10 Å of amorphous HfO₂ and 6 Å of amorphous SiO₂, with no vacuum. The cell is a periodic stack of 16 Å of Si(001), at its own r²SCAN lattice in the plane, and 10 Å of amorphous HfO₂, of about 9.5 g/cm³, with 6 Å of amorphous SiO₂ between them on each side. The channel's two faces have 24 Si–O and 4 Si–H bonds, and 2 Si–Si between their own atoms. The film has just enough oxygen to close every shell. The learned potentials NEP89 and PET-MAD melted the film and cooled it over about 160 ps, with restraints that kept the faces' chosen bonds, the layers and a small dipole, and kept it from crystallising. It was chosen from several such quenches for a clean gap and a weak field in the channel, in r²SCAN. r²SCAN made and undid 24 defects in it, to let it settle, and relaxed its atoms and its period. A real interface has many local structures, and this is only one model.", "method": "Plane-wave PAW DFT in our DFT code, with waves that fade out about a cutoff of 510 eV and end at 561, the one k-point (¼, ¼, ¼) and 0.01 eV of Gaussian smearing. The meta-GGA r²SCAN and the screened hybrid HSE06 each relaxed all the atoms, at a fixed lattice. The learned potential PET-MAD, which knows no charge, relaxed 50 starts near this site and proposed 13 forms. Rough neutral single points, and then the relaxed states' orbitals, suggested which charges could be stable with the Fermi level between about -1.6 and 2.7 eV on HSE06's scale below. No charge past ±4 was tried, nor past ±2 in a cell that differs from the clean one only by an O atom or an added H. r²SCAN relaxed the likeliest forms, and some that were built by rule, with the charge 0, −1 or −2. In each charge that it held, it also relaxed any new form among the lowest two that another learned potential found from those forms and 32 or more distortions. That search had two rounds, whose starts and forms are counted together, repeats included. The second had more and other distortions, and handed up to twice as many forms to r²SCAN. HSE06 relaxed the lowest of them and further starts, with the charge 0, −1 or −2. Each charge's lowest state was then solved again, in every functional, with a free spin and a search for lower electronic states. A charge counts only if it stays at the defect. Its periodic images are removed by this study's own solution of Komsa and Pasquarello's model, with a Gaussian charge and a fitted dipole between layers of calculated permittivity, lined up at the far atoms. As a check, HSE06 relaxed each state again in a cell of twice the area, without that search. A layer's band edges are calculated apart, in the same functional on a k-mesh, and lined up by the potential at its inner atoms. They are the bulk material's, and lack a thin layer's confinement, though a monolayer's are those of the lone sheet. A crystal's have r²SCAN's shift from spin–orbit coupling, which nothing else has, and a glass's lie in the tails of its bands. No energy has vibrations or temperature.", "known_errors": "Against 10 measured levels of dangling bonds at Si and SiC under SiO₂, HSE06 was 0.58 eV off on average (28% of the gap). That failed our check, as it did no better between like cases than predicting no change. On Si its +1/0 levels were on average 0.31 eV too low (28%), and its 0/−1 levels 0.13 eV too high (12%). On SiC those of a C adatom over a second-layer C, which may not be the measured centre, were 2.01 eV too high (62%). Against 46 measured levels of main-group defects in bulk crystals, placed in the middle of such stacks' channels, HSE06 gave a value for 43, and was 0.13 eV off on average (7% of the gap). That missed our marks, but beat predicting no change between like cases. Against 24 measured levels of transition metals placed likewise, HSE06 was 0.18 eV off on average (13% of the gap). That passed our check. Against 9 measured levels in insulators, which are less surely assigned, HSE06 gave a value for 7, and was 0.54 eV off on average (8% of the insulator's calculated gap), mostly too low. That missed our marks, but beat predicting no change between like cases. Against 36 measured valence offsets at insulators, HSE06 was 0.73 eV off on average (36% of their size), mostly too low. That missed our marks, but beat predicting no change between like cases. HSE06's isotropic hyperfine couplings were a median of 22% from 9 measured ones. That missed our marks, but beat predicting no change between like cases. This stack's HSE06 barrier for holes from Si into amorphous SiO₂, as a mean over its interfaces, is 0.61 eV (14%) under the median of 4 laboratories' measurements. This stack's HSE06 barrier for holes from amorphous HfO₂ into amorphous SiO₂, as a mean over its interfaces, is 0.54 eV (53%) under the median of 2 laboratories' measurements. This stack's HSE06 barrier for electrons from the valence edge of Si into amorphous SiO₂, as a mean over its interfaces, is 0.63 eV (15%) under the median of 2 laboratories' measurements. A 4×4 k-mesh moved r²SCAN's formation energies of seven defects by up to 0.03 eV (about 1%) in a stack on Si that is 12 Å wide, and a Si vacancy's by 0.18 eV (about 5%) in one of 11 Å. The search for forms had one round unless the method says two, and it can miss a lower one, above all in a glass. After one round, a harder search put some charge over 0.1 eV lower in r²SCAN in 18 of 70 random defects, by 0.55 eV on average (19% of those formation energies) and up to 1.3. After two, a third round did so in 8 of 50 others, by 0.47 eV on average (23% of those formation energies) and up to 1.0. A state with fewer than two unpaired electrons had our DFT code's light search for lower electronic states, and its standard one lowered none of 180 such states. In 139 defects, VASP's r²SCAN levels on the same structures differed by 0.02 eV on average (0.8% of the first layer's HSE06 gap).", "notes": ["In HSE06 these atoms have left their sites in the clean stack, by up to 1.5 Å: in charge −1 and −2, Ge290. The energies and levels of such a charge include that rearrangement.", "In HSE06's charge −2 the stack has rebonded well beyond the defect, and an atom over 5 Å away has moved by over 1 Å. Its energy and levels include that rearrangement.", "A cell of twice the area moves HSE06's energy of charge −2 by +0.47 eV, so the values aren't converged to better than that.", "In HSE06's charge 0 and −1 the atoms that have moved or rebonded reach nearly or right across the cell, so that form may need its own periodic images. ", "The defect may have further levels in its own layer's wider gap, since a charge whose orbital lies in the bands of Si can't be kept on it here.", "At a level outside the gap of Si, one of the two charges would in time give its carrier to those bands. It stays at the defect here, since this thin cell's gap is wider or its own atoms hold it."], "conventions": "Edges, levels and orbitals count from each functional's own valence edge of Si, where that layer comes nearest to the defect. A formation energy has the Fermi level there, and exchanges atoms with Ge and Si. A solid element has its r²SCAN structure, a dense k-mesh, and no spin unless it's Cr, Mn, Fe, Co or Ni. Atoms keep their numbers in the clean stack. The near atoms' places count from the defect's centre, with z across the layers. Each is at its periodic image nearest that, so a bond may cross the cell's edge. An IAO charge is an atom's charge in our DFT code's intrinsic atomic orbitals. A distortion includes any shift of whole layers against each other, which so small a cell can exaggerate.", "the_site_in_the_clean_stack_in_HSE06": {"atoms": [{"atom": "Si269", "bonds_angstrom": ["O 1.555", "O 1.625", "O 1.651", "O 1.675"], "bond_angles_degrees": [95.6, 105.4, 110.1, 112.9, 114.8, 116.3], "iao_charge": 1.76}]}, "band_edges_eV": {"HSE06": {"Si": {"valence": 0.0, "conduction": 1.13}, "amorphous SiO₂": {"valence": -3.55, "conduction": 3.92}, "amorphous HfO₂": {"valence": -3.2, "conduction": 2.36}}, "HISS": {"Si": {"valence": 0.0, "conduction": 1.41}, "amorphous SiO₂": {"valence": -4.06, "conduction": 4.48}, "amorphous HfO₂": {"valence": -3.63, "conduction": 2.73}}, "TASK": {"Si": {"valence": 0.0, "conduction": 1.0}, "amorphous SiO₂": {"valence": -3.31, "conduction": 5.19}, "amorphous HfO₂": {"valence": -2.93, "conduction": 2.39}}, "r²SCAN": {"Si": {"valence": 0.0, "conduction": 0.76}, "amorphous SiO₂": {"valence": -2.96, "conduction": 3.4}, "amorphous HfO₂": {"valence": -2.68, "conduction": 1.77}}, "G₀W₀ from HSE06, in the bulk crystal, on HSE06's scale, with no like correction to the defect's levels": {"known_error": "G₀W₀'s edges aren't shown to be better than the hybrids'. It has no vertex terms or vibrations, its gap of Si is 1.41 eV, or 26% over the 1.12 measured at room temperature, and a start from r²SCAN made seven crystals' gaps 6 to 15% narrower.", "Si": {"valence": -0.55, "conduction": 0.86}}}, "lowest held charges as the Fermi level rises through the gap of Si": {"HSE06": ["0", "−2"], "HISS": ["0", "−2"], "TASK": ["−2"], "r²SCAN": ["−2"]}, "charge_transition_levels": [{"charges": "0/−1", "eV": {"HSE06": 0.72, "HISS": 1.04, "TASK": 0.48, "r²SCAN": 0.31}, "against Si": {"in the gap": ["HSE06", "HISS", "TASK", "r²SCAN"]}, "in_HSE06": {"both_charges_can_be_the_lowest": false, "mass_weighted_distortion_angstrom_root_u": 9.3, "note": "The two charges differ in their bonds, so the distortion and any relaxation energy include that rebonding, which may have a barrier.", "from the edges of Si, eV": {"over_valence": 0.72, "under_conduction": 0.41}, "from the edges of amorphous SiO₂, eV": {"over_valence": 4.27, "under_conduction": 3.2}, "from the edges of amorphous HfO₂, eV": {"over_valence": 3.92, "under_conduction": 1.64}}}, {"charges": "0/−2", "eV": {"HSE06": 0.18, "HISS": 0.4, "TASK": -0.05, "r²SCAN": -0.14}, "against Si": {"in the gap": ["HSE06", "HISS"], "under the valence edge": ["TASK", "r²SCAN"]}, "in_HSE06": {"both_charges_can_be_the_lowest": true, "mass_weighted_distortion_angstrom_root_u": 18.2, "note": "The two charges differ in their bonds, so the distortion and any relaxation energy include that rebonding, which may have a barrier.", "from the edges of Si, eV": {"over_valence": 0.18, "under_conduction": 0.95}, "from the edges of amorphous SiO₂, eV": {"over_valence": 3.73, "under_conduction": 3.74}, "from the edges of amorphous HfO₂, eV": {"over_valence": 3.37, "under_conduction": 2.18}}}, {"charges": "−1/−2", "eV": {"HSE06": -0.36, "HISS": -0.23, "TASK": -0.58, "r²SCAN": -0.59}, "against Si": {"under the valence edge": ["HSE06", "HISS", "TASK", "r²SCAN"]}, "in_HSE06": {"both_charges_can_be_the_lowest": false, "mass_weighted_distortion_angstrom_root_u": 14.9, "note": "The two charges differ in their bonds, so the distortion and any relaxation energy include that rebonding, which may have a barrier.", "from the edges of Si, eV": {"over_valence": -0.36, "under_conduction": 1.49}, "from the edges of amorphous SiO₂, eV": {"over_valence": 3.19, "under_conduction": 4.28}, "from the edges of amorphous HfO₂, eV": {"over_valence": 2.83, "under_conduction": 2.72}}}], "U = E(q+1) + E(q−1) − 2E(q), in eV, by q": {"−1": {"HSE06": -1.08, "HISS": -1.26, "TASK": -1.06, "r²SCAN": -0.9}}, "charge_states": [{"charge": "0", "formation_energy_eV": {"HSE06": 3.68, "HISS": 3.92, "r²SCAN": 3.7}, "in_HSE06": {"net_spin_moment_mu_B": 0, "atoms": [{"atom": "Ge290", "bonds_angstrom": {"O163": 1.715, "O242": 1.731, "O249": 1.795, "O264": 1.828}, "bond_angles_degrees": [90.3, 92.7, 111.4, 114.1, 116.5, 122.9], "iao_charge": 1.62}, {"atom": "O158", "bonds_angstrom": {"Hf144": 2.03, "Hf245": 2.147, "Hf260": 2.165}, "bond_angles_degrees": [98.1, 126.1, 131.5], "iao_charge": -0.79, "iao_charge_in_the_clean_stack": -0.81}, {"atom": "Hf230", "bonds_angstrom": {"O265": 1.972, "O277": 2.063, "O252": 2.081, "O130": 2.135, "O139": 2.135, "O249": 2.331}, "iao_charge": 1.59, "iao_charge_in_the_clean_stack": 1.52}, {"atom": "O173", "bonds_angstrom": {"Si135": 1.613, "Hf140": 2.039}, "bond_angles_degrees": [158.1], "iao_charge": -0.88, "iao_charge_in_the_clean_stack": -0.85}, {"atom": "Hf208", "bonds_angstrom": {"O128": 2.034, "O286": 2.116, "O277": 2.138, "O256": 2.15, "O125": 2.171, "O200": 2.193, "O273": 2.226}, "iao_charge": 1.52, "iao_charge_in_the_clean_stack": 1.54}, {"atom": "O200", "bonds_angstrom": {"Si135": 1.659, "Hf208": 2.193, "Hf176": 2.369}, "bond_angles_degrees": [96.8, 108.6, 150.0], "iao_charge": -0.89, "iao_charge_in_the_clean_stack": -0.85}, {"atom": "Hf255", "bonds_angstrom": {"O238": 2.038, "O277": 2.055, "O130": 2.058, "O196": 2.083, "O225": 2.092, "O142": 2.117}, "iao_charge": 1.55, "iao_charge_in_the_clean_stack": 1.53}], "new_bonds_angstrom": {"O163–Ge290": 1.71, "Hf182–O252": 2.37, "Hf239–O286": 2.24, "O242–Ge290": 1.73, "Hf245–O249": 2.49, "O249–Ge290": 1.8, "O264–Ge290": 1.83}, "broken_bonds_angstrom": {"O158–Hf230": 3.54, "O173–Hf208": 2.87, "O200–Hf255": 3.08}, "largest_move_of_a_host_atom_angstrom": {"within 5 Å": 1.26, "beyond": 0.63}, "included_correction_for_periodic_images_eV": 0.0, "near_atoms_angstrom": {"Ge290": [0.0, 0.0, 0.0], "O163": [-0.48, 1.33, 0.96], "O242": [-0.6, 0.14, -1.62], "O249": [-0.88, -1.12, 1.09], "O264": [1.76, 0.23, 0.42], "O221": [0.41, -2.6, -0.99], "Hf216": [1.08, 1.85, 2.09], "Si175": [-0.17, -0.12, -3.18], "Hf260": [-0.69, -3.17, 0.56], "Si135": [3.33, -0.25, 0.8], "Hf230": [-2.84, -0.24, 1.99], "O183": [1.05, -2.81, 1.77], "O284": [1.02, 0.22, 3.34], "O205": [1.3, 0.53, -3.32], "O139": [-3.7, -0.5, 0.06], "Hf245": [0.02, -1.65, 3.36], "O121": [0.63, 3.58, 0.99], "O252": [-3.17, 1.72, 1.35], "O265": [-1.64, -0.14, 3.56], "O200": [3.51, -0.08, 2.44], "O256": [2.99, 2.45, 1.91], "O158": [-1.18, -3.3, 2.67], "O173": [4.49, 0.66, 0.16], "Hf140": [-4.54, 1.49, -0.06], "O130": [-3.44, -2.2, 2.57], "Hf176": [2.64, -0.3, 4.63], "O277": [-4.74, 0.05, 2.74], "O225": [4.41, -2.7, 2.46], "Hf208": [4.76, 1.67, 2.83], "Hf144": [-2.78, -4.1, 3.63], "O125": [-4.29, 2.49, 3.66], "O286": [-5.4, 2.88, 1.25], "O128": [4.17, 1.15, 4.7], "O142": [-3.63, -1.32, 5.16], "Hf255": [-5.1, -1.73, 3.7], "O273": [4.17, 3.6, 3.77], "O238": [4.32, -1.54, 5.1], "O196": [-4.7, -3.67, 4.36]}}, "higher_forms_without_the_electronic_search": {"r²SCAN": [{"eV_higher": 0.05, "net_spin_moment_mu_B": 0, "new_bonds_angstrom": {"O163–Ge290": 1.67, "O242–Ge290": 1.74, "O249–Ge290": 1.78, "O252–Ge290": 1.82}}, {"eV_higher": 1.0, "net_spin_moment_mu_B": 0, "new_bonds_angstrom": {"O163–Ge290": 1.66, "O165–Hf274": 2.29, "O242–Ge290": 1.73, "Hf245–O249": 2.23, "O252–Ge290": 1.78, "O262–Ge290": 1.91}, "broken_bonds_angstrom": {"Hf136–O165": 2.92, "O158–Hf230": 3.19, "O173–Hf208": 2.83}}]}}, {"charge": "−1", "formation_energy_eV": {"HSE06": 4.4, "HISS": 4.96, "r²SCAN": 4.0}, "in_HSE06": {"net_spin_moment_mu_B": 1, "atoms": [{"atom": "Ge290", "bonds_angstrom": {"O163": 1.79, "O242": 1.829, "O264": 1.954, "O249": 2.248}, "bond_angles_degrees": [73.2, 88.0, 102.4, 114.5, 122.2, 122.9], "iao_charge": 1.2}, {"atom": "O130", "bonds_angstrom": {"Hf255": 1.99, "Hf144": 2.023}, "bond_angles_degrees": [110.8], "iao_charge": -0.79, "iao_charge_in_the_clean_stack": -0.74}, {"atom": "Hf230", "bonds_angstrom": {"O265": 1.955, "O252": 2.025, "O249": 2.091, "O139": 2.165, "O277": 2.171, "O163": 2.311}, "iao_charge": 1.59, "iao_charge_in_the_clean_stack": 1.52}, {"atom": "O158", "bonds_angstrom": {"Hf144": 2.022, "Hf260": 2.191, "Hf245": 2.329, "Hf253": 2.483}, "bond_angles_degrees": [90.4, 93.5, 100.1, 118.5, 124.0, 130.6], "iao_charge": -0.8, "iao_charge_in_the_clean_stack": -0.81}, {"atom": "O173", "bonds_angstrom": {"Si135": 1.613, "Hf140": 2.002}, "bond_angles_degrees": [156.1], "iao_charge": -0.87, "iao_charge_in_the_clean_stack": -0.85}, {"atom": "Hf208", "bonds_angstrom": {"O128": 2.023, "O286": 2.115, "O125": 2.132, "O200": 2.155, "O277": 2.204, "O256": 2.212, "O273": 2.227}, "iao_charge": 1.52, "iao_charge_in_the_clean_stack": 1.54}, {"atom": "O200", "bonds_angstrom": {"Si135": 1.663, "Hf208": 2.155, "Hf176": 2.353}, "bond_angles_degrees": [97.8, 109.7, 146.4], "iao_charge": -0.88, "iao_charge_in_the_clean_stack": -0.85}, {"atom": "Hf255", "bonds_angstrom": {"O130": 1.99, "O142": 2.077, "O277": 2.08, "O225": 2.114, "O238": 2.114, "O196": 2.178}, "iao_charge": 1.55, "iao_charge_in_the_clean_stack": 1.53}], "new_bonds_angstrom": {"O158–Hf253": 2.48, "O163–Hf230": 2.31, "O163–Ge290": 1.79, "Hf182–O252": 2.23, "Hf239–O286": 2.25, "O242–Ge290": 1.83, "Hf245–O249": 2.22, "O249–Ge290": 2.25, "O264–Ge290": 1.95}, "broken_bonds_angstrom": {"O130–Hf230": 2.92, "O158–Hf230": 4.1, "O173–Hf208": 2.98, "O200–Hf255": 3.09}, "largest_move_of_a_host_atom_angstrom": {"within 5 Å": 1.32, "beyond": 0.66}, "hirshfeld_spins": {"Ge290": 0.44, "O242": 0.14, "O249": 0.11, "O264": 0.1}, "hyperfine_couplings_MHz": [{"atom": "Ge290", "isotope": "Ge-73", "isotropic": -931.4, "principal_values": [-960.8, -917.6, -916.0]}, {"atom": "O242", "isotope": "O-17", "isotropic": -91.7, "principal_values": [-143.2, -66.4, -65.5]}, {"atom": "O264", "isotope": "O-17", "isotropic": -100.0, "principal_values": [-135.9, -82.2, -81.8]}, {"atom": "O249", "isotope": "O-17", "isotropic": -74.8, "principal_values": [-113.9, -55.3, -55.1]}], "localised_orbitals": [{"eV": -1.03, "spin": "up", "filling": 1.0, "share_on_the_near_atoms": 0.9, "largest_shares": {"Ge290": 0.39, "O242": 0.13, "O249": 0.12, "O264": 0.11}}, {"eV": 1.1, "spin": "down", "filling": 0.0, "share_on_the_near_atoms": 0.88, "largest_shares": {"Ge290": 0.39, "O242": 0.13, "O249": 0.1, "O264": 0.1}}], "included_correction_for_periodic_images_eV": -0.14, "near_atoms_angstrom": {"Ge290": [0.09, -0.14, -0.1], "O163": [-0.6, 1.04, 1.05], "O242": [-0.63, 0.39, -1.7], "O264": [1.87, 0.43, 0.48], "O249": [-1.06, -1.32, 1.42], "Hf216": [1.07, 1.82, 2.06], "O221": [0.42, -2.83, -1.0], "Hf230": [-2.53, 0.1, 1.89], "Si175": [-0.19, -0.06, -3.2], "Hf260": [-0.71, -3.17, 0.6], "Si135": [3.37, -0.19, 0.82], "O183": [1.05, -2.8, 1.77], "O284": [1.05, 0.18, 3.32], "O139": [-3.58, -0.41, 0.06], "O121": [0.5, 3.48, 0.97], "O205": [1.31, 0.52, -3.41], "Hf245": [0.0, -1.67, 3.35], "O252": [-3.09, 1.94, 1.27], "O265": [-1.66, -0.07, 3.63], "O256": [2.98, 2.45, 1.99], "O200": [3.62, -0.07, 2.46], "O173": [4.55, 0.64, 0.09], "O158": [-1.06, -3.65, 2.71], "Hf140": [-4.55, 1.52, -0.07], "O130": [-3.43, -2.56, 2.69], "O277": [-4.56, 0.04, 2.65], "Hf176": [2.7, -0.34, 4.61], "Hf253": [0.08, 5.04, 2.56], "O225": [4.45, -2.7, 2.51], "Hf208": [4.84, 1.65, 2.88], "O125": [-4.23, 2.47, 3.65], "Hf144": [-2.75, -4.19, 3.67], "O286": [5.46, 2.86, 1.26], "Hf255": [-4.96, -1.73, 3.66], "O142": [-3.61, -1.29, 5.18], "O128": [4.23, 1.12, 4.74], "O273": [4.22, 3.58, 3.8], "O238": [4.36, -1.56, 5.07], "O196": [-4.68, -3.65, 4.65]}}, "higher_forms_without_the_electronic_search": {"HSE06": [{"eV_higher": 0.04, "net_spin_moment_mu_B": 1, "new_bonds_angstrom": {"O163–Ge290": 1.74, "Hf182–O252": 2.47, "Hf239–O286": 2.23, "O242–Ge290": 1.85, "Hf245–O249": 2.45, "O249–Ge290": 1.95, "O264–Ge290": 2.23}, "broken_bonds_angstrom": {"O158–Hf230": 3.49}}], "r²SCAN": [{"eV_higher": 0.08, "net_spin_moment_mu_B": 1, "new_bonds_angstrom": {"O163–Ge290": 1.75, "Hf182–O252": 2.44, "O242–Ge290": 1.86, "Hf245–O249": 2.43, "O249–Ge290": 1.96, "O264–Ge290": 2.22}, "broken_bonds_angstrom": {"O158–Hf230": 3.53}}, {"eV_higher": 0.42, "net_spin_moment_mu_B": 1, "new_bonds_angstrom": {"O158–Hf253": 2.32, "O163–Hf230": 2.31, "O163–Ge290": 1.76, "Hf182–O252": 2.22, "O242–Ge290": 1.79, "Hf245–O249": 2.13, "O264–Ge290": 1.91}, "broken_bonds_angstrom": {"O130–Hf230": 2.88, "O158–Hf230": 4.14, "O173–Hf208": 3.0, "O200–Hf255": 3.13}}]}}, {"charge": "−2", "formation_energy_eV": {"HSE06": 4.03, "HISS": 4.73, "r²SCAN": 3.41}, "in_HSE06": {"net_spin_moment_mu_B": 0, "atoms": [{"atom": "Ge290", "bonds_angstrom": {"O242": 1.847, "O163": 1.857}, "bond_angles_degrees": [106.4], "iao_charge": 0.86}, {"atom": "O130", "bonds_angstrom": {"Hf255": 1.98, "Hf144": 1.986}, "bond_angles_degrees": [114.4], "iao_charge": -0.77, "iao_charge_in_the_clean_stack": -0.74}, {"atom": "Hf230", "bonds_angstrom": {"O265": 1.958, "O249": 2.02, "O252": 2.064, "O163": 2.15, "O139": 2.178, "O277": 2.284}, "iao_charge": 1.58, "iao_charge_in_the_clean_stack": 1.52}, {"atom": "O158", "bonds_angstrom": {"Hf144": 2.005, "Hf260": 2.26, "Hf245": 2.361, "Hf253": 2.426}, "bond_angles_degrees": [86.1, 95.9, 101.0, 118.4, 125.0, 131.1], "iao_charge": -0.8, "iao_charge_in_the_clean_stack": -0.81}, {"atom": "O173", "bonds_angstrom": {"Si135": 1.624, "Hf140": 1.99}, "bond_angles_degrees": [160.8], "iao_charge": -0.86, "iao_charge_in_the_clean_stack": -0.85}, {"atom": "Hf208", "bonds_angstrom": {"O128": 2.031, "O286": 2.124, "O125": 2.126, "O200": 2.152, "O277": 2.189, "O256": 2.222, "O273": 2.271}, "iao_charge": 1.52, "iao_charge_in_the_clean_stack": 1.54}, {"atom": "O200", "bonds_angstrom": {"Si135": 1.687, "Hf208": 2.152, "Hf176": 2.255}, "bond_angles_degrees": [99.9, 107.1, 143.5], "iao_charge": -0.86, "iao_charge_in_the_clean_stack": -0.85}, {"atom": "Hf255", "bonds_angstrom": {"O130": 1.98, "O277": 2.065, "O142": 2.076, "O225": 2.118, "O238": 2.132, "O196": 2.234}, "iao_charge": 1.55, "iao_charge_in_the_clean_stack": 1.53}], "new_bonds_angstrom": {"O158–Hf253": 2.43, "O163–Hf230": 2.15, "O163–Ge290": 1.86, "Hf182–O252": 2.2, "Hf239–O286": 2.22, "O242–Ge290": 1.85, "Hf245–O249": 2.12}, "broken_bonds_angstrom": {"O130–Hf230": 3.12, "O158–Hf230": 4.17, "O173–Hf208": 2.86, "O200–Hf255": 2.98}, "largest_move_of_a_host_atom_angstrom": {"within 5 Å": 1.36, "beyond": 1.04}, "localised_orbitals": [{"eV": -1.55, "spin": "both", "filling": 1.0, "share_on_the_near_atoms": 0.79, "largest_shares": {"Ge290": 0.38, "O242": 0.12, "O163": 0.09, "O264": 0.07}}], "included_correction_for_periodic_images_eV": -0.54, "near_atoms_angstrom": {"Ge290": [0.03, 1.32, -0.76], "O163": [-0.64, 1.12, 0.96], "O264": [1.93, 0.39, 0.65], "O242": [-1.01, 0.25, -1.85], "O249": [-1.03, -1.33, 1.54], "Hf216": [1.13, 1.75, 2.01], "O221": [0.44, -2.71, -1.05], "Hf230": [-2.37, 0.16, 1.82], "Hf260": [-0.63, -3.04, 0.59], "Si175": [-0.34, -0.1, -3.27], "O183": [1.11, -2.79, 1.79], "Si135": [3.39, -0.2, 0.91], "O284": [1.08, 0.21, 3.37], "O139": [-3.55, -0.38, 0.07], "O205": [1.15, 0.57, -3.35], "O121": [0.55, 3.54, 0.97], "Hf245": [0.04, -1.64, 3.34], "O252": [-3.08, 2.01, 1.24], "O265": [-1.63, 0.03, 3.62], "O256": [3.02, 2.46, 2.05], "O200": [3.7, -0.11, 2.57], "O173": [4.6, 0.65, 0.23], "O158": [-1.01, -3.67, 2.73], "Hf140": [-4.53, 1.53, -0.04], "O130": [-3.45, -2.63, 2.7], "O277": [-4.49, 0.06, 2.64], "Hf176": [2.75, -0.31, 4.6], "Hf253": [0.11, 5.07, 2.56], "O225": [4.52, -2.74, 2.53], "Hf208": [4.9, 1.65, 2.89], "O125": [-4.19, 2.49, 3.65], "Hf144": [-2.7, -4.19, 3.67], "O286": [-5.41, 2.9, 1.27], "Hf255": [-4.91, -1.69, 3.65], "O142": [-3.57, -1.27, 5.18], "O128": [4.3, 1.15, 4.77], "O273": [4.27, 3.61, 3.83], "O238": [4.42, -1.55, 5.09], "O196": [-4.63, -3.63, 4.72]}}, "change of HSE06's formation energy in a cell of twice the area, eV": 0.47, "higher_forms_without_the_electronic_search": {"HSE06": [{"eV_higher": 0.08, "net_spin_moment_mu_B": 0, "new_bonds_angstrom": {"O158–Hf253": 2.23, "O163–Hf230": 2.19, "O163–Ge290": 1.86, "Hf182–O252": 2.18, "Hf239–O286": 2.25, "O242–Ge290": 1.86, "Hf245–O249": 2.09, "Hf260–Ge290": 2.97, "O264–Ge290": 2.05}, "broken_bonds_angstrom": {"O130–Hf230": 3.29, "O158–Hf230": 4.35, "O173–Hf208": 2.95, "O200–Hf255": 3.15}}], "r²SCAN": [{"eV_higher": 0.07, "net_spin_moment_mu_B": 0, "new_bonds_angstrom": {"O158–Hf253": 2.24, "O163–Hf230": 2.18, "O163–Ge290": 1.87, "Hf182–O252": 2.18, "O242–Ge290": 1.86, "Hf245–O249": 2.09, "Hf260–Ge290": 2.96, "O264–Ge290": 2.04}, "broken_bonds_angstrom": {"O130–Hf230": 3.28, "O158–Hf230": 4.34, "O173–Hf208": 2.9, "O200–Hf255": 3.12}}]}}], "to_add_to_HSE06's_formation_energies_eV": {"with Si from amorphous SiO₂ that is in equilibrium with the element O": -8.58}, "agreement_of_the_functionals": {"formation_energies_of_one_sign": "3 of 3"}, "run_times": ["r²SCAN relaxation in our DFT code, 12 runs (289 atoms): 156 to 2,702 s each on 16 vCPUs (AMD EPYC, Intel Xeon).", "search of the defect's forms with the learned potential PET-MAD, 2 runs (289 atoms): 330 to 418 s each on 16 vCPUs (AMD EPYC).", "r²SCAN single point with a search for lower states in our DFT code (289 atoms): 184 s on 32 vCPUs (AMD EPYC).", "r²SCAN rough single points on the proposed forms in our DFT code, 4 runs (289 atoms): 187 to 314 s each on 16 vCPUs (AMD EPYC, AMD EPYC 9755, Intel Xeon).", "relaxations with a learned potential, and not DFT, 6 runs (289 atoms): 4 to 16 s each on one shared H100.", "r²SCAN single point with a search for lower states in our DFT code, 3 runs (289 atoms): 20 to 28 s each on one H100.", "r²SCAN relaxation in our DFT code, 6 runs (289 atoms): 15 to 29 s each on one H100.", "HSE06 relaxation in our DFT code (289 atoms): 481 s on 32 vCPUs (AMD EPYC).", "HSE06 single point with a search for lower states in our DFT code, 4 runs (289 atoms): 74 to 107 s each on one H100.", "HSE06 relaxation in our DFT code, 8 runs (289 to 578 atoms): 26 to 201 s each on one H100.", "HISS single point with a search for lower states in our DFT code, 3 runs (289 atoms): 94 to 111 s each on one H100.", "HISS single point with a search for lower states in our DFT code (289 atoms): 100 s on one H200.", "TASK single point with a search for lower states in our DFT code, 3 runs (289 atoms): 21 to 34 s each on one H100.", "TASK single point with a search for lower states in our DFT code (289 atoms): 215 s on 32 vCPUs (AMD EPYC).", "HSE06 relaxation in our DFT code (578 atoms): 81 s on one H200."]}